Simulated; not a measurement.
{"step": "Si(CH3)2* → SiCH3* + CH3*", "face": "θ-CuAl₂(101)", "about": "Part of a network of reactions for the thermal atomic layer deposition of CuAl2 on itself. The slab was cut from the crystal at rev-vdW-DF2's lattice (a = 6.044, c = 4.870 Å), and is 6.3 Å thick, with its lowest 42% of atoms held and Al and Cu outermost. In rev-vdW-DF2 its surface energy is 20% above that of the lowest face that was tried, (001), at chemical potentials midway between those of the film's equilibria with its two neighbouring solids. In rev-vdW-DF2's tests of this slab with Cl, CO and an adatom, a finer k-mesh than the energies' moved an energy of adsorption by up to 0.03 eV (2.5%), a wider cell (where the site was the same) by 0.01 eV (1.1%), and more held layers by 0.11 eV (10.4%), where the percentages are of those energies' mean size. By rev-vdW-DF2's static energies this ending would take up more Al even at the film's Al-poor limit, so a lone fragment here binds to a face that would probably be partly covered. The film is taken to be this form of the crystal, though it may grow in another, or be amorphous.", "method": "Plane-wave PAW DFT in our DFT code. rev-vdW-DF2 made the structures and vibrations, from starts that learned potentials proposed, and r²SCAN+rVV10, optB88-vdW and RPBE are single points on those structures. optB88-vdW is close kin to rev-vdW-DF2, so their agreement shows little, and RPBE has no dispersion, so it binds large fragments too weakly. A star marks what is adsorbed. Each fragment is alone in its cell on a clean face, where a film that grows is crowded and rough. Energies are electronic, with no zero-point energy unless they say so. The slab is Al48Cu24, with its lowest 30 atoms held, in a cell of 1.41 nm² by 22.5 Å, with a dipole correction. Its k-mesh is 2×2 shifted for structures and 3×3 shifted for energies, which are extrapolated from a Gaussian smearing of 0.2 eV. Each energy had a search for lower electronic states. rev-vdW-DF2's also tested for a magnet, and the other methods have spin only where it found one. Wavenumbers are with the slab held still, so by the reduced mass the stretch of a bond to one of its atoms is too low, by up to about half where that atom is much the lighter. Reactants and products are each at their lowest found, and apart, from runs that aren't among those timed here. Atoms count as bonded within 1.22 times the sum of their covalent radii plus 0.1 Å, and hollows of different stacking aren't told apart.", "search": "The learned potential PET-MAD began 18 scans and 40 guesses with the bonds half made, and refined the lowest, which it also tried at 24 other places. Another learned potential climbed from 32 copies of the lowest tops. DFT tried 4 of the lowest paths, and a lower one may exist. Moves between sites and conformers are taken to be faster than the step. One calculator jumped between all these structures, which is the likely cause of any warning on its trajectory's energy.", "known_errors": ["Against 15 barriers of small molecules on Ru, Rh, Ir and NiAl, derived from measurements (three are those of functionals that match molecular beams, one of them RPBE), the mean absolute error was 0.41 eV (46% of the mean size) in rev-vdW-DF2, 0.50 (55%) in r²SCAN+rVV10, 0.35 (39%) in optB88-vdW and 0.16 (18%) in RPBE. On average rev-vdW-DF2 put the 7 from the gas 0.56 eV (77%) too low, the 5 splittings on the surface 0.29 eV (31%) too low and the 3 recombinations 0.28 eV (22%) too high. In rev-vdW-DF2, 29 differences between them of over 0.2 eV (0.87 on average) were 58% off, and 86% had the right sign. So rev-vdW-DF2 missed our pass mark (0.2 eV and 25%, with differences under 50% off and 85% right in sign). RPBE met it. Trends between faces are barely tested. No measured case had a halogen, a precursor or a large ligand, or was on Mo or a silicide.", "A random 162 steps were searched again on PET-MAD alone, about three times as hard and from another seed. In rev-vdW-DF2 its top was over 0.1 eV lower (about 14% of a typical barrier) in 24, and that much higher in 11. Only 10 of the lower ones were converged saddles that lead to the products, and those were at most 0.5 eV lower.", "As a test of the program alone, VASP made r²SCAN+rVV10 single points on the same structures for 1099 steps of smaller fragments without spin. Its barriers differed from our DFT code's by a mean 0.004 eV (0.6% of their mean size), and by at most 0.03."], "outcome": "The top is a saddle that was converged on DFT's forces, with a negative curvature along its mode. DFT relaxations from its two sides gave the structures before and after it. Those could stop at 0.05 eV/Å, so either may be a shelf and no true minimum.", "top_above_the_reactants_eV": {"rev-vdW-DF2": 1.0, "r²SCAN+rVV10": 1.22, "optB88-vdW": 1.07, "RPBE": 1.03, "range": "0.22 eV, 20% of their mean size (0.22 eV without RPBE)"}, "reaction_energy_eV": {"rev-vdW-DF2": 0.18, "r²SCAN+rVV10": 0.17, "optB88-vdW": 0.25, "RPBE": 0.1, "range": "0.15 eV, 86% of their mean size (0.08 eV without RPBE)", "signs": "agree"}, "rates": {"about": "By transition-state theory, at kT/h over the highest in free energy of the top and the two sides, with no tunnelling, diffusion or count of equivalent paths. Where two fragments meet, a constant is per site, and is to be multiplied by both coverages. The adsorbate's atoms vibrate harmonically on a rigid slab, with imaginary modes and those under 50 cm⁻¹ raised to that, which understates the entropy of what is loosely bound.", "°C": [200, 300, 400], "forward": {"rev-vdW-DF2_zero_point_change_to_the_top_eV": -0.03, "rev-vdW-DF2_prefactor_over_the_top_at_300_°C_per_s": "6.3e+11", "log10_rate_constant_per_s": {"rev-vdW-DF2": [1.5, 3.3, 4.6], "r²SCAN+rVV10": [-0.9, 1.4, 2.9], "optB88-vdW": [0.8, 2.7, 4.1], "RPBE": [1.2, 3.0, 4.4], "range": [2.4, 1.9, 1.7], "range_without_RPBE": [2.4, 1.9, 1.7]}}, "backward": {"rev-vdW-DF2_zero_point_change_to_the_top_eV": 0.01, "rev-vdW-DF2_prefactor_over_the_top_at_300_°C_per_s": "2.6e+11", "log10_rate_constant_per_s": {"rev-vdW-DF2": [2.5, 4.0, 5.1], "r²SCAN+rVV10": [0.1, 2.1, 3.5], "optB88-vdW": [2.6, 4.1, 5.2], "RPBE": [1.3, 3.1, 4.3], "range": [2.5, 2.0, 1.7], "range_without_RPBE": [2.5, 2.0, 1.7]}}}, "in_rev-vdW-DF2": {"apart": {"Si(CH3)2*": "Si to 1 Al and 1 Cu", "CH3*": "C to 1 Al", "SiCH3*": "Si to 5 Al and 1 Cu"}, "along_the_path": {"before": {"eV_against_the_top_on_the_structures_mesh": -0.81, "parting_C1–Si5_Å": 1.91, "bonded": "Si to 1 Al and 1 Cu"}, "top": {"eV_against_the_top_on_the_structures_mesh": 0.0, "parting_C1–Si5_Å": 2.44, "bonded": "C to 1 Al; Si to 3 Al and 1 Cu"}, "after": {"eV_against_the_top_on_the_structures_mesh": -0.42, "parting_C1–Si5_Å": 3.49, "bonded": "C to 1 Al; Si to 5 Al and 1 Cu"}}, "at_the_top": {"bonds_to_the_slab_Å": {"C1–Al(s)": [2.17], "Si5–Cu(s)": [2.39], "Si5–Al(s)": [2.54, 2.6, 2.85]}, "own_bonds_Å": {"C1–H2": 1.1, "C1–H3": 1.1, "C1–H4": 1.11, "Si5–C6": 1.9, "C6–H7": 1.1, "C6–H8": 1.1, "C6–H9": 1.1}, "bader_charge_e": -1.0, "bader_charges_e": {"C1": -0.67, "H2": 0.02, "H3": 0.01, "H4": 0.01, "Si5": 0.26, "C6": -0.69, "H7": 0.02, "H8": 0.02, "H9": 0.02}, "work_function_eV": {"clean": 4.6, "with_it": 4.27}, "d_band_centre_of_the_bonded_atoms_when_clean_eV": -3.3, "largest_move_of_a_slab_atom_Å": 0.6, "wavenumbers_cm-1": "220i 90 112 139 183 195 204 252 259 352 554 648 662 732 746 1150 1211 1366 1383 1397 1399 2880 2930 2973 3015 3020 3036", "structure_Å": "C1 0.00 0.00 1.97; H2 0.56 0.66 2.64; H3 -0.91 -0.38 2.45; H4 0.67 -0.87 1.81; Si5 -0.87 2.13 1.14; C6 -0.99 2.72 2.95; H7 -1.48 1.97 3.58; H8 0.01 2.95 3.36; H9 -1.59 3.64 2.96; Al(s) 0.03 0.09 -0.20; Cu(s) 1.04 2.52 -0.24; Al(s) -2.92 1.14 0.02; Al(s) -0.28 4.64 -0.06"}}, "run_times": ["a search for a fragment's poses with the learned potential PET-MAD (81 atoms): 337 s on 16 vCPUs (AMD EPYC).", "a search for a step's saddles with the learned potential PET-MAD (81 atoms): 995 s on 16 vCPUs (Intel Xeon).", "rev-vdW-DF2 search for a saddle and its ends in our DFT code, with the learned potential PET-MAD choosing the steps, 2 runs (81 atoms): 282 to 692 s each on 16 vCPUs (AMD EPYC).", "rev-vdW-DF2 relaxation of a slab in our DFT code (72 atoms): 53 s on 16 vCPUs (Intel Xeon).", "rev-vdW-DF2 single point on a slab in our DFT code, with a search for lower electronic states, 3 runs (72 to 81 atoms): 18 to 276 s each on 16 vCPUs (AMD EPYC, Intel Xeon).", "r²SCAN+rVV10 single point on a slab in our DFT code, with a search for lower electronic states, 2 runs (72 to 81 atoms): 152 to 182 s each on 16 vCPUs (AMD EPYC, Intel Xeon).", "optB88-vdW single point on a slab in our DFT code, with a search for lower electronic states, 2 runs (72 to 81 atoms): 28 to 44 s each on 16 vCPUs (AMD EPYC).", "RPBE single point on a slab in our DFT code, with a search for lower electronic states, 2 runs (72 to 81 atoms): 21 to 41 s each on 16 vCPUs (AMD EPYC, Intel Xeon).", "searches for saddles and their ends with a learned potential, and not DFT (81 atoms): 14 s on one shared H100.", "rev-vdW-DF2 force constants of an adsorbate by finite differences in our DFT code, 2 runs (81 atoms): 885 to 1,257 s each on 16 vCPUs (Intel Xeon)."]}